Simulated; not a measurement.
{"step": "Ge• + H₂ → Ge–H + H", "site": "a dangling bond on Ge, backed by two Ge and one O", "place": "0.9 Å into the Ge from interface 1, Ge(001) under GeO₂", "stack": "GeO₂ on Ge(001)", "series": ["a molecule that passivates one dangling bond and frees an H atom (at H99, a dangling bond on Ge, backed by two Ge and one O) in a stack of GeO₂ on Ge(001), by the molecule", "the step X• + H₂ → X–H + H (X is the site's own atom), at the dangling bonds in a stack of GeO₂ on Ge(001)"], "model": "The clean cell has 193 atoms and is 11.4 × 11.4 Å in the plane. It repeats 18 Å of Ge and 11 Å of amorphous GeO₂, with no vacuum. In the plane the Ge has r²SCAN's lattice constant (a = 5.677 Å). The film is one small, fully bonded network of about 3.6 g/cm³, which stands in for the glass. The channel's atoms with one, two and three bonds to O number 4, 4 and 0 at interface 1, and 1, 4 and 3 at interface 2. The cell is one of 48 networks that were annealed by switching bonds under a model of springs, with six H atoms on chosen sorts of site. The learned potential PET-MAD relaxed the lowest, and r²SCAN chose among eight for a low energy, a clean gap, a small field in the channel and a usual density. The cell was aged until 47 anneals and pushes with PET-MAD proposed nothing that r²SCAN put 0.01 eV lower. r²SCAN then relaxed its atoms and its period. A real interface has many local structures, and this is only one.", "method": "Plane-wave PAW DFT in our DFT code, with waves that fade out about a cutoff of 510 eV and end at 561, the one k-point (¼, ¼, ¼) and 0.01 eV of Gaussian smearing. A model of springs sketched routes for this step, with its possible partners and the sides from which they meet. A learned potential followed those, and proposed 2 routes. The meta-GGA r²SCAN took a single point at each one's top, and relaxed the ends of each, with all atoms free in a fixed lattice. It ran a climbing-image nudged elastic band of five inner images on 2 of them, and the one with about the lowest top is given, with a preference for the named bonds and for low ends. The screened hybrid HSE06 then relaxed that route's ends and band again. The values in the double range-separated hybrid HISS and the long-range corrected hybrid LC-ωPBE are single points on HSE06's structures. The values in r²SCAN+rVV10 and the GGA RPBE are single points on r²SCAN's structures. The periodic images of each stage's fitted dipole are removed by this study's own model of layered dielectrics. Every functional's start, top and end were solved with a search for lower electronic states. This is one step at one site of one model, and another mechanism can be lower. The energies have no vibrations, tunnelling or temperature.", "known_errors": "Against 10 measured activation energies of H₂'s reaction with dangling bonds and of the H's loss, with zero-point terms, HSE06 was 0.35 eV off on average (16% of their size). That missed our marks, but beat predicting no change between like cases. The others' mean misses were: HISS 0.36 eV (17%), r²SCAN 0.39 eV (18%). At the Si and Ge of a channel, its barriers counted from H₂ in the gas were on average 0.33 eV too low (21%), and its energies to free an H atom 0.48 eV too high (18%). Some of the measured barriers count from H₂ dissolved in the oxide, which could move that first error by 0.1 eV (6%) either way. Those are all in Si, SiGe, SiC or SiO₂, and no other material's, passivant's or step's energy was checked. In 162 cases drawn at random, a wider search from another seed found a top over 0.1 eV lower in r²SCAN for 11, by up to 1.05 eV (65% of its barrier). In 124 cases, VASP's r²SCAN barrier on the same structures differed by 0.01 eV on average (0.9%). A site alone was relaxed once from the clean stack's structure, with no search for lower forms. ", "notes": ["In HSE06 and r²SCAN the H that is given off ends bonded to Ge84, and not as a free atom.", "In HSE06, HISS, r²SCAN, r²SCAN+rVV10 and RPBE the end has a hole in the stack's own bands, or on atoms further from the site. Its energy then may depend on this thin cell, so no barrier or reaction energy uses it.", "In LC-ωPBE the end has spin or a change of bonds elsewhere in the stack. Its energy then depends on this thin cell, so no barrier or reaction energy uses it."], "conventions": "The reaction energy is the end's less the start's. Each is this route's own local minimum, with the reactants or the products side by side, and their lowest form can lie well under it. Atoms keep their numbers in the clean stack, but for added ones and the site's own H, which follow those, and z runs across the layers. Each near atom is given in one periodic image, so a bond may cross the cell's edge. An IAO charge is an atom's charge in our DFT code's intrinsic atomic orbitals.", "bonds_in_HSE06": {"broken": ["Ge79–Ge84", "H194–H195"], "formed": ["Ge84–H195", "Ge91–H194"]}, "barrier_eV": {"HSE06": 1.33, "HISS": 1.3, "LC-ωPBE": 1.2, "r²SCAN": 1.3, "r²SCAN+rVV10": 1.29, "RPBE": 1.46}, "eV over the neutral dangling bond alone and H₂ in the gas": {"start": {"HSE06": 0.44, "HISS": 0.35, "LC-ωPBE": 0.38, "r²SCAN": 0.38, "r²SCAN+rVV10": 0.28, "RPBE": 0.79}, "top": {"HSE06": 1.76, "HISS": 1.65, "LC-ωPBE": 1.58, "r²SCAN": 1.68, "r²SCAN+rVV10": 1.57, "RPBE": 2.24}}, "eV over the neutral passivated site alone and a free H atom": {"start": {"HSE06": -1.15, "HISS": -1.1, "LC-ωPBE": -0.97, "r²SCAN": -1.32, "r²SCAN+rVV10": -1.38, "RPBE": -1.15}, "top": {"HSE06": 0.18, "HISS": 0.19, "LC-ωPBE": 0.23, "r²SCAN": -0.02, "r²SCAN+rVV10": -0.09, "RPBE": 0.31}}, "reaction_energy_between_the_separated_parts_eV": {"HSE06": 1.58, "HISS": 1.45, "LC-ωPBE": 1.35, "r²SCAN": 1.7, "r²SCAN+rVV10": 1.66, "RPBE": 1.94}, "agreement_of_the_functionals": {"spread_of_the_barrier": "0.26 eV, or 20% of HSE06's barrier"}, "paths": {"HSE06": {"distance_along_it_angstrom": [0.0, 1.02, 2.02, 3.27, 4.62, 5.51, 6.59], "uncorrected_energy_eV": [0.0, 0.04, 0.04, 1.33, 1.04, 0.92, 0.79], "lengths_angstrom": {"Ge79–Ge84": [2.5, 2.51, 2.5, 2.5, 2.51, 2.57, 3.32], "Ge84–H195": [4.33, 3.84, 4.1, 3.99, 3.02, 2.2, 1.58], "Ge91–H194": [3.18, 2.74, 2.43, 1.53, 1.51, 1.51, 1.51], "H194–H195": [0.74, 0.74, 0.75, 1.56, 2.31, 2.74, 2.55]}}, "r²SCAN": {"distance_along_it_angstrom": [0.0, 0.8, 1.51, 2.53, 3.89, 5.86, 6.94], "uncorrected_energy_eV": [0.0, 0.08, 0.06, 0.03, 1.3, 0.85, 0.76], "lengths_angstrom": {"Ge79–Ge84": [2.51, 2.51, 2.51, 2.5, 2.51, 2.55, 3.18], "Ge84–H195": [4.29, 4.32, 3.97, 4.06, 3.86, 2.32, 1.59], "Ge91–H194": [3.21, 2.73, 2.91, 2.46, 1.53, 1.51, 1.51], "H194–H195": [0.74, 0.74, 0.74, 0.75, 1.68, 2.69, 2.64]}}}, "hydrogen's_vibrations_in_r²SCAN": {"moving_atoms_with_all_others_held": ["H194", "H195"], "harmonic_modes_per_cm": {"start": [271, 342, 369, 487, 606, 4365], "top": ["361i", 259, 379, 515, 671, 2068], "end": [582, 596, 663, 675, 1774, 2180], "H₂ in the gas": [4437]}, "zero_point_energy_to_add_eV": {"barrier": {"H": -0.158, "D": -0.112}, "top_over_H₂_in_the_gas": {"H": -0.03, "D": -0.02}, "reverse_barrier": {"H": -0.16, "D": -0.113}, "reaction_energy": {"H": 0.002, "D": 0.001}}}, "rates": {"about": "Estimates as (kT/h) exp(−barrier/kT), with any zero-point term above, and with no entropy or tunnelling. They are for atoms that already lie as at that end, so the supply of a reactant isn't in them. A barrier under 0.15 eV has none, nor has a path with no top between its ends, or an end that is held or that lies over a dip. The isotope ratio is from the harmonic partition functions of the modes above. An error of 0.1 eV is a factor of 18 at 125 °C, and of 6 at 400 °C.", "forward at 125 °C": {"log10_per_second": {"HSE06": -1.9, "HISS": -1.5, "LC-ωPBE": -0.3, "r²SCAN": -1.5, "r²SCAN+rVV10": -1.4, "RPBE": -3.6}, "spread_in_decades": 3.3, "rate_over_that_with_D_for_every_moving_H": 4.8}, "forward at 400 °C": {"log10_per_second": {"HSE06": 4.4, "HISS": 4.6, "LC-ωPBE": 5.3, "r²SCAN": 4.6, "r²SCAN+rVV10": 4.7, "RPBE": 3.4}, "spread_in_decades": 1.9, "rate_over_that_with_D_for_every_moving_H": 2.8}}, "electrons_in_HSE06": {"gap of Ge, eV": 0.67, "start": {"iao_charges": {"H194": 0.04, "H195": -0.03, "Ge91": 0.54}, "hirshfeld_spins": {"Ge91": 0.44, "Ge81": 0.1, "Ge88": 0.09}, "localised orbitals over the valence edge of Ge": [{"eV": -0.4, "spin": "up", "filling": 1.0, "largest_shares": {"Ge91": 0.26, "Ge81": 0.09, "Ge88": 0.07, "O165": 0.04}}, {"eV": 0.79, "spin": "down", "filling": 0.0, "largest_shares": {"Ge91": 0.24, "Ge81": 0.08, "Ge88": 0.08}}]}, "top": {"iao_charges": {"H194": -0.04, "H195": 0.01, "Ge91": 0.61}, "hirshfeld_spins": {"H195": 0.61}}, "end": {"iao_charges": {"H194": -0.04, "H195": -0.06, "Ge91": 0.61}, "hirshfeld_spins": {"Ge79": 0.4}}}, "ends_in_HSE06": {"start": [{"atom": "H194", "bonds_angstrom": {"H195": 0.744}}, {"atom": "H195", "bonds_angstrom": {"H194": 0.744}}, {"atom": "Ge91", "bonds_angstrom": {"O165": 1.768, "Ge88": 2.473, "Ge81": 2.486}, "bond_angles_degrees": [103.2, 103.5, 108.6]}], "end": [{"atom": "H194", "bonds_angstrom": {"Ge91": 1.515}}, {"atom": "H195", "bonds_angstrom": {"Ge84": 1.581}}, {"atom": "Ge91", "bonds_angstrom": {"H194": 1.515, "O165": 1.765, "Ge81": 2.442, "Ge88": 2.458}, "bond_angles_degrees": [104.0, 104.4, 107.2, 110.3, 113.0, 116.8]}]}, "near_atoms_in_HSE06_angstrom": {"start": {"H195": [-0.26, -0.15, 0.17], "H194": [0.46, 0.03, 0.25], "O145": [-0.12, 2.35, 0.07], "O148": [-1.01, -1.5, 2.07], "Ge91": [-2.19, 0.26, -1.5], "O144": [1.74, -1.08, 1.9], "O170": [2.39, -0.93, -0.93], "O158": [0.45, -2.76, -0.02], "Ge115": [0.49, -2.26, 1.65], "Ge90": [1.18, -2.11, -1.5], "Ge81": [-0.54, -0.97, -2.89], "Ge126": [-1.21, 2.85, 1.35], "Ge92": [0.78, 3.3, -1.19], "O165": [-3.43, -0.95, -1.16], "O156": [-2.83, 2.33, 0.89], "Ge95": [3.48, 0.32, -1.57], "Ge84": [2.11, 1.9, -2.82], "Ge117": [-2.52, -1.3, 2.9], "Ge119": [3.39, -0.77, 2.3], "O187": [-3.83, -1.19, 1.76], "O167": [3.47, 0.96, 2.46], "Ge76": [0.8, 0.48, -4.34], "Ge88": [-3.37, 1.89, -2.94], "Ge94": [-4.56, -2.21, -1.65], "Ge79": [3.62, 3.25, -4.29]}, "top, those over 0.1 Å from the start": {"H195": [0.0, 0.0, 0.0], "H194": [-1.46, 0.49, -0.26], "O145": [-0.04, 2.35, 0.15], "Ge91": [-2.18, 0.15, -1.58]}, "end, those over 0.1 Å from the start": {"H195": [0.72, 0.58, -1.44], "H194": [-1.54, 0.55, -0.25], "O145": [-0.1, 2.45, 0.27], "O148": [-0.97, -1.35, 2.12], "Ge91": [-2.12, 0.11, -1.57], "O144": [1.76, -1.0, 1.8], "O170": [2.62, -1.22, -0.94], "O158": [0.33, -2.62, -0.05], "Ge81": [-0.51, -1.08, -2.97], "Ge126": [-1.22, 2.98, 1.49], "Ge92": [0.73, 3.37, -1.07], "O165": [-3.38, -1.04, -1.14], "O156": [-2.83, 2.45, 1.0], "Ge95": [3.5, 0.24, -1.49], "Ge84": [1.62, 1.5, -2.36], "Ge88": [-3.3, 1.81, -2.89], "Ge79": [3.68, 3.18, -4.35]}}, "other_routes_in_r²SCAN": ["Its top lies 0.03 eV over the given one's."], "run_times": ["r²SCAN relaxation in our DFT code (193 atoms): 119 s on 16 vCPUs (AMD EPYC).", "r²SCAN single point with a search for lower states in our DFT code, 5 runs (192 to 194 atoms): 159 to 623 s each on 16 vCPUs (AMD EPYC, Intel Xeon).", "sketches of the reaction's routes from a model of springs: 5 s on 2 vCPUs (AMD EPYC).", "searches for saddles and their ends with a learned potential, and not DFT (194 atoms): 16 s on one shared H100.", "r²SCAN single point in our DFT code, 2 runs (194 atoms): 98 to 212 s each on 16 vCPUs (AMD EPYC).", "r²SCAN relaxation of a reaction's end in our DFT code, 5 runs (192 to 194 atoms): 183 to 769 s each on 16 vCPUs (AMD EPYC, Intel Xeon).", "r²SCAN elastic band in our DFT code, 2 runs (194 atoms): 1,901 to 2,054 s each on 32 vCPUs (AMD EPYC, Intel Xeon).", "HSE06 relaxation in our DFT code (193 atoms): 317 s on 32 vCPUs (AMD EPYC).", "HSE06 single point with a search for lower states in our DFT code, 5 runs (192 to 194 atoms): 44 to 64 s each on one H200.", "HSE06 relaxation of a reaction's end in our DFT code, 3 runs (192 to 194 atoms): 25 to 32 s each on one H200.", "HSE06 elastic band in our DFT code (194 atoms): 362 s on one H200.", "HISS single point with a search for lower states in our DFT code, 5 runs (192 to 194 atoms): 60 to 76 s each on one H200.", "RPBE single point with a search for lower states in our DFT code, 5 runs (192 to 194 atoms): 150 to 364 s each on 16 vCPUs (AMD EPYC, Intel Xeon).", "r²SCAN+rVV10 single point with a search for lower states in our DFT code, 5 runs (192 to 194 atoms): 278 to 417 s each on 16 vCPUs (AMD EPYC, Intel Xeon).", "LC-ωPBE single point with a search for lower states in our DFT code, 5 runs (192 to 194 atoms): 98 to 124 s each on one H200.", "r²SCAN displacements of hydrogen in our DFT code, 3 runs (194 atoms): 668 to 1,147 s each on 16 vCPUs (AMD EPYC)."]}